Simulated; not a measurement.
{"formula": "Ga4Sb3As", "space_group": "I-42m", "property": "second-order optical susceptibility", "method": {"name": "r²SCAN perturbation theory to third order, for the electrons at low frequency with the ions held, on the structure from r²SCAN+rVV10", "program": "The DFT code, with our own scripts for the figures over directions", "known_error": "The error of these figures isn't known, since our tests against measurement counted no such run."}, "notes": ["The response has local fields but no excitons, and keeps r²SCAN's own gap, which is about 0.5 eV on its k-mesh, though a mesh can miss the band edges.", "A direction in square brackets is a lattice vector's.", "If spin–orbit coupling, which this response leaves out, makes the real gap narrower than r²SCAN's is without it, the electrons' response is probably larger, and if it closes or inverts the gap these values don't hold.", "The remaining notes are on the crystal's structure and ground state.", "Without spin–orbit coupling, a narrow gap in r²SCAN+rVV10 of a compound of Sb, Te, Hg or Tl can be too wide as well as too narrow.", "With spin–orbit coupling a gap in r²SCAN+rVV10 is usually too narrow, so it needn't be nearer the real one than the gap without."], "caution": "Some of these results are doubtful; see the notes after them.", "structure": {"cell": {"a": 5.991, "c": 11.97}, "sites": [["Ga", "8i", 0.2371, 0.2371, 0.3794], ["Sb", "2a", 0, 0, 0], ["Sb", "4d", 0, 0.5, 0.25], ["As", "2b", 0, 0, 0.5]], "relaxed_in": "r²SCAN+rVV10", "starting_structure": "a calculated one from the Open Quantum Materials Database"}, "values": {"powder_d_pm_per_V": null, "largest_d_with_pump_and_harmonic_polarised_alike_pm_per_V": null}, "ground_state": {"method": "r²SCAN+rVV10", "program": "dft", "energy_above_hull_meV_per_atom": 15, "magnetic_order": "none"}, "notes_on_the_results": {"notes": ["This run failed a check, so its figures are only in these notes, as calculated, and aren't given as values. In r²SCAN+rVV10 the least direct gap is only 0.51 eV, under our limit of 0.7 eV, below which a response of third order depends strongly on the gap, and may not be converged.", "d = χ⁽²⁾/2 in pm/V, with x, y and z along a, b and c: d₁₄ = +283, and symmetry gives the rest.", "Kurtz and Perry's root mean square over orientations, as for a powder, is 239 pm/V. With the pump and its harmonic polarised alike, d reaches 327 pm/V, along [221].", "The electrons' refractive index at low frequency is 3.810 for light polarised across c and 3.821 along it. Miller's ratio, the powder's d over the cube of the mean susceptibility of 13.5, is 0.096 pm/V. The run bounds its own numerical error at 0.27 pm/V in an entry of d."]}, "run_times": {"this_property": ["r²SCAN DFPT Raman tensors and χ⁽²⁾ with their ground state (8 atoms, 4×4×4 k-mesh, 9×9×9 k-mesh for the density and further k-points of its own for the field's response): 21 min on 16 vCPUs (AMD EPYC)."]}}